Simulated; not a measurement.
{"formula": "TlZnInCl6", "space_group": "P312", "property": "Bader charges", "method": {"name": "r²SCAN+rVV10, with Bader's analysis of the density", "program": "our DFT code", "known_error": "In our tests on over 100 crystals, our DFT code's and VASP's mean charges of an element differed by 0.01 e in the median, and by about 0.3 e at most, in perchlorates, where our DFT code's match a calculation with all the electrons."}, "notes": ["A Bader charge is not an oxidation state: in a salt it's usually smaller, and in an alloy it also counts how the atoms share the space.", "Our own script averages the atoms' charges, and gives any maximum of the density on a bond between two like atoms of a non-metal or metalloid to those atoms.", "The values leave out spin–orbit coupling.", "The remaining notes are on the crystal's structure and ground state.", "Without spin–orbit coupling, the gap in r²SCAN+rVV10 of a halide of Tl or Pb is typically about 10% too narrow.", "With spin–orbit coupling a gap in r²SCAN+rVV10 is usually too narrow, so it needn't be nearer the real one than the gap without."], "structure": {"cell": {"a": 6.445, "c": 6.986}, "sites": [["Tl", "1a", 0, 0, 0], ["Zn", "1d", "1/3", "2/3", 0.5], ["In", "1f", "2/3", "1/3", 0.5], ["Cl", "6l", 0.0078, 0.3734, 0.7046]], "relaxed_in": "r²SCAN+rVV10", "starting_structure": "a calculated one from the Alexandria database"}, "values": {"mean_charges_e": {"Tl": 0.8, "Zn": 1.24, "In": 1.75, "Cl": -0.63}, "mean_basin_volumes_Å3": {"Tl": 33.0, "Zn": 10.3, "In": 13.6, "Cl": 30.9}}, "ground_state": {"method": "r²SCAN+rVV10", "program": "our DFT code", "energy_above_hull_meV_per_atom": 27, "magnetic_order": "none"}, "notes_on_the_results": {"notes": ["The basins leave out 4% of the cell, where the density is under 0.001 electrons per bohr³."]}, "run_times": {"this_property": ["Our DFT code, r²SCAN+rVV10 single point with Bader charges (9 atoms, 192 k-points): 26 s on 4 vCPUs (Intel Xeon)."]}}